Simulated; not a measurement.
{"material": "amorphous Ta₅₃Nb₄₇ oxide", "family": "amorphous high-κ oxides", "design": {"base": "Ta", "second": "Nb", "second_percent": 47, "third": null, "third_percent": 0, "fourth": null, "fourth_percent": 0, "nitrogen": 0}, "nominal_atomic_percent": {"Nb": 13.43, "O": 71.43, "Ta": 15.14}, "method": "One cell of this glass, which learned potentials quenched from the melt and DFT then relaxed. One cell's values scatter about the glass's. Springs kept the hot anions from pairing. So fast a quench leaves more disorder than a real glass has, and the composition may really crystallise or unmix. VASP then calculated the cells in r²SCAN+rVV10 at one k-point, without spin. A learned potential proposes how the ions follow a strain or a field, and directions in which it slides are pinned. That can leave one cell's modulus a fifth too high. The moduli are Voigt's averages, an upper bound. Neighbours are counted within 1.32 times the cation's usual distance to its three nearest anions, and their means are over the cations. The mean bond length averages each kind of bond's median. The formation energy is from the elements' crystals and molecules, with no correction. The electrons' responses are plain r²SCAN's. The spectrum is of independent electrons on a finer mesh, with the empty bands raised by HSE06's shift. Tauc's line is fitted where α is 30,000 to 200,000 per cm, and no gap is given where it ends well below the cells' lowest transitions. The index is at 633 nm, from ε∞ in a finite field, with that spectrum's dispersion.", "check_against_measurements": {"summary": "Against measurements on dense films and bulk glasses of oxides and oxynitrides, this method's mean error, and its root-mean-square error in a change, were: density 1% low and 5% (45 cases); Young's modulus 18% low and 21% (29 cases); index 1% high and 3% (34 cases); dielectric constant κ 3% low and 37% (76 cases); Tauc gap 13% low and 23% (31 cases, and 1 with no value). Over amorphous materials of all sorts, they were 1% high and 2% for 50 bond lengths, and 1% high and 13% for 53 coordination numbers. No formation energy or thermal conductivity was compared.", "properties": {"density": {"bar": "met", "least_change_taken_as_resolved": "12%"}, "Young's modulus": {"bar": "missed, with an error in a change of 21% (23% among films), against a bar of 11% and 64% for predicting no change", "least_change_taken_as_resolved": "26%"}, "refractive index": {"bar": "missed, with an error in a change of 4.1% among films, against a bar of 3.5% and 19% for predicting no change", "least_change_taken_as_resolved": "7%"}, "dielectric constant κ": {"bar": "missed, with an error in a change of 37% (45% among films), against a bar of 15% and 90% for predicting no change", "least_change_taken_as_resolved": "57%"}, "Tauc gap": {"bar": "missed, with an error in a change of 23%, against a bar of 9% and 39% for predicting no change", "least_change_taken_as_resolved": "26%"}, "mean bond length": {"bar": "missed, with an error in a change of 2.7% among films, against a bar of 2% and 22% for predicting no change", "least_change_taken_as_resolved": "4%"}, "mean coordination number": {"bar": "missed, with an error in a change of 13% (15% among films), against a bar of 10% and 69% for predicting no change", "least_change_taken_as_resolved": "17%"}}}, "atoms_in_the_cell": {"Nb": 13, "O": 70, "Ta": 15}, "density_g_per_cm3": 5.612, "youngs_modulus_gpa": 60.714, "mean_coordination": 5.393, "mean_bond_length_angstrom": 1.94, "formation_energy_ev_per_atom": -2.922, "static_dielectric_constant": 18.001, "refractive_index": 2.067, "tauc_gap_ev": 4.357, "bulk_modulus_gpa": 43.699, "shear_modulus_gpa": 23.933, "electronic_dielectric_constant": 4.072, "hse06_gap_between_levels_at_gamma_ev": 4.308, "failures": [], "structure_from_the_learned_potential": {"cubic_cell_side_angstrom": 11.405, "positions_angstrom": {"Nb": [[10.539, 3.163, 5.44], [9.683, 0.544, 10.082], [3.165, 4.846, 5.766], [4.194, 11.183, 0.469], [7.887, 2.384, 3.861], [4.097, 8.141, 10.381], [1.596, 1.407, 7.148], [2.725, 11.008, 3.264], [7.255, 9.346, 9.387], [10.713, 2.903, 1.362], [4.813, 1.509, 5.73], [8.951, 8.06, 5.219], [6.292, 8.353, 1.615]], "O": [[7.728, 6.509, 5.181], [4.904, 5.661, 4.787], [1.146, 2.383, 8.632], [3.231, 0.742, 1.709], [4.105, 0.775, 4.222], [7.306, 9.022, 7.368], [1.029, 2.486, 5.795], [4.946, 7.469, 0.455], [10.258, 9.172, 1.025], [4.793, 8.521, 5.711], [8.943, 10.319, 9.501], [10.091, 1.571, 8.615], [8.096, 7.478, 9.228], [9.518, 2.596, 2.921], [9.553, 9.87, 5.75], [1.717, 4.83, 6.931], [9.231, 0.361, 0.97], [6.452, 4.614, 6.786], [7.011, 5.6, 0.296], [9.718, 7.89, 3.625], [8.02, 1.424, 10.313], [11.344, 6.593, 1.981], [6.159, 2.71, 4.892], [10.697, 2.554, 10.861], [5.434, 7.575, 3.104], [5.327, 8.435, 9.092], [9.458, 6.572, 11.373], [2.824, 6.845, 10.021], [1.403, 7.198, 7.901], [0.724, 9.228, 5.581], [2.651, 6.666, 2.908], [8.575, 3.676, 5.196], [5.763, 2.473, 8.432], [7.338, 9.87, 2.198], [2.691, 6.89, 5.558], [10.241, 7.36, 6.44], [3.418, 0.887, 6.932], [0.225, 1.347, 1.76], [0.446, 0.004, 6.942], [6.122, 3.024, 11.215], [6.153, 0.315, 0.496], [11.257, 11.232, 10.943], [7.862, 7.363, 1.931], [4.036, 5.734, 7.491], [3.547, 4.217, 9.332], [4.118, 3.322, 6.405], [7.07, 4.381, 3.087], [6.961, 2.123, 2.115], [2.443, 4.41, 4.122], [6.95, 9.009, 11.175], [8.896, 3.75, 0.805], [3.333, 9.81, 10.805], [3.186, 9.301, 3.855], [1.428, 0.143, 4.369], [10.128, 1.291, 5.281], [6.371, 11.036, 9.225], [0.461, 6.491, 4.566], [9.259, 4.55, 9.394], [10.553, 3.841, 7.178], [1.507, 10.256, 1.899], [0.69, 4.801, 9.498], [6.393, 5.274, 9.327], [11.229, 4.185, 4.115], [10.586, 10.728, 3.305], [4.811, 9.876, 1.684], [7.812, 0.518, 3.748], [7.326, 9.136, 4.669], [0.613, 4.143, 1.659], [5.976, 0.099, 6.196], [4.289, 0.997, 10.393]], "Ta": [[5.196, 4.356, 8.297], [10.965, 10.908, 5.168], [6.106, 1.444, 9.984], [10.827, 3.422, 9.062], [7.122, 3.936, 1.131], [6.226, 9.611, 6.022], [7.577, 0.235, 1.803], [3.846, 7.545, 4.141], [11.206, 10.853, 1.441], [1.071, 5.503, 3.12], [6.695, 4.983, 5.013], [9.762, 7.5, 1.572], [2.254, 5.538, 8.718], [0.752, 7.497, 6.167], [8.138, 5.889, 10.111]]}}, "structure_relaxed_by_dft": {"cubic_cell_side_angstrom": 11.427, "positions_angstrom": {"Nb": [[10.536, 3.194, 5.443], [9.724, 0.557, 10.107], [3.173, 4.859, 5.768], [4.225, 11.21, 0.487], [7.895, 2.372, 3.884], [4.124, 8.141, 10.382], [1.588, 1.438, 7.129], [2.736, 11.032, 3.293], [7.3, 9.343, 9.401], [10.715, 2.908, 1.369], [4.839, 1.495, 5.767], [8.945, 8.1, 5.245], [6.312, 8.382, 1.632]], "O": [[7.723, 6.539, 5.189], [4.905, 5.677, 4.793], [1.144, 2.412, 8.61], [3.271, 0.742, 1.741], [4.129, 0.749, 4.26], [7.357, 8.991, 7.362], [0.998, 2.506, 5.769], [4.986, 7.507, 0.446], [10.296, 9.192, 1.041], [4.804, 8.541, 5.723], [8.972, 10.354, 9.538], [10.119, 1.585, 8.63], [8.123, 7.468, 9.26], [9.527, 2.645, 2.945], [9.544, 9.913, 5.753], [1.714, 4.811, 6.931], [9.278, 0.396, 0.945], [6.453, 4.614, 6.794], [6.997, 5.6, 0.301], [9.709, 7.927, 3.64], [8.042, 1.413, 10.308], [11.341, 6.594, 2.006], [6.182, 2.695, 4.911], [10.72, 2.564, 10.883], [5.434, 7.618, 3.111], [5.369, 8.455, 9.101], [9.461, 6.568, 11.424], [2.875, 6.826, 10.006], [1.402, 7.184, 7.908], [0.684, 9.276, 5.616], [2.659, 6.68, 2.94], [8.56, 3.706, 5.2], [5.777, 2.446, 8.425], [7.433, 9.878, 2.157], [2.699, 6.899, 5.593], [10.252, 7.393, 6.448], [3.413, 0.894, 6.919], [0.21, 1.362, 1.774], [0.394, 0.066, 6.938], [6.138, 2.995, 11.224], [6.19, 0.302, 0.474], [11.306, 11.261, 10.969], [7.865, 7.359, 1.94], [4.045, 5.728, 7.499], [3.548, 4.18, 9.327], [4.121, 3.318, 6.399], [7.073, 4.369, 3.109], [6.987, 2.113, 2.126], [2.435, 4.408, 4.131], [6.975, 9.022, 11.179], [8.873, 3.739, 0.8], [3.385, 9.799, 10.878], [3.183, 9.317, 3.871], [1.422, 0.136, 4.392], [10.085, 1.322, 5.266], [6.41, 11.044, 9.221], [0.475, 6.556, 4.567], [9.274, 4.54, 9.422], [10.567, 3.849, 7.184], [1.517, 10.292, 1.914], [0.69, 4.806, 9.508], [6.407, 5.257, 9.343], [11.222, 4.263, 4.141], [10.598, 10.781, 3.308], [4.881, 9.922, 1.716], [7.829, 0.502, 3.729], [7.31, 9.175, 4.665], [0.589, 4.146, 1.685], [6.025, 0.111, 6.235], [4.308, 0.964, 10.411]], "Ta": [[5.206, 4.337, 8.309], [10.961, 10.96, 5.173], [6.134, 1.419, 9.991], [10.838, 3.431, 9.08], [7.097, 3.931, 1.141], [6.243, 9.632, 6.057], [7.619, 0.234, 1.781], [3.861, 7.561, 4.179], [11.235, 10.88, 1.444], [1.068, 5.522, 3.137], [6.714, 4.994, 5.023], [9.772, 7.525, 1.598], [2.266, 5.526, 8.713], [0.743, 7.533, 6.181], [8.153, 5.881, 10.161]]}}, "run_times": ["melt and quench on the learned potential PET-MAD-S 1.6, 6 runs (98 atoms): 6,275 to 8,030 s each on 4 vCPUs (AMD EPYC).", "r²SCAN+rVV10 relaxation in VASP, 6 runs (98 atoms): 383 to 1,455 s each on 16 vCPUs (AMD EPYC, Intel Xeon).", "r²SCAN response to a field in VASP, 4 runs (98 atoms): 1,919 to 2,686 s each on 16 vCPUs (AMD EPYC, Intel Xeon).", "r²SCAN+rVV10 force constants in VASP, 4 runs (98 atoms): 536 to 1,220 s each on 16 vCPUs (AMD EPYC, Intel Xeon).", "r²SCAN+rVV10 elastic constants in VASP, 6 runs (98 atoms): 798 to 1,574 s each on 16 vCPUs (AMD EPYC, Intel Xeon).", "HSE06 levels in VASP, 4 runs (98 atoms): 212 to 529 s each on 16 vCPUs (AMD EPYC, Intel Xeon).", "r²SCAN optical spectrum in VASP, 4 runs (98 atoms): 709 to 977 s each on 16 vCPUs (AMD EPYC).", "r²SCAN response to a field in VASP (again, by damped steps, as the Born charges had missed their sum rule) (98 atoms): 2,412 s on 16 vCPUs (Intel Xeon)."]}